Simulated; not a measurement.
{"formula": "SrSi0.5Ge0.5O3", "space_group": "C2/c", "property": "random alloy", "of": {"alloy": "SrSi1-xGexO3", "x": 0.5}, "method": {"name": "r²SCAN on a special quasirandom cell of 120 atoms, at 0 K and without the entropy of mixing; the gap is HSE06's without spin–orbit coupling, self-consistent on one k-point, plus what a dense mesh adds in the end members, and with degenerate band edges averaged", "program": "The DFT code, and icet 4.0 for the arrangement", "known_error": "In our tests on crystals other than halides to which it gave 4 to 6 eV, HSE06 missed 14 measured band gaps by 0.4 eV on average, nearly always too narrow, and 28 edges of absorption by as much, either way; in 15 alloys, mostly of tetrahedral semiconductors, its bowing was 0.2 eV off on average."}, "notes": ["The distances are means over each shared site's 4 nearest atoms.", "Si is spread evenly over 2 kinds of site, though real atoms may prefer one.", "Coordinates of k are in the reciprocal axes of the conventional cell."], "structure": {"cell": {"a": 12.457, "b": 7.216, "c": 11.075, "beta": 111.47}, "sites": [["Sr", "4c", 0.25, 0.25, 0], ["Sr", "8f", 0.0862, 0.242, 0.4992], [{"Si": 0.5, "Ge": 0.5}, "4e", 0, 0.8373, 0.25], [{"Si": 0.5, "Ge": 0.5}, "8f", 0.1267, 0.4552, 0.2463], ["O", "4e", 0, 0.3599, 0.25], ["O", "8f", 0.0488, 0.0632, 0.8941], ["O", "8f", 0.1112, 0.306, 0.7485], ["O", "8f", 0.1261, 0.4073, 0.0999], ["O", "8f", 0.225, 0.4046, 0.3895]], "relaxed_in": "r²SCAN", "starting_structure": "one between the relaxed SrSiO3 and SrGeO3, both begun in the structure of SrSiO3, which is a measured one from the Crystallography Open Database"}, "values": {"band_gap_eV": 5.63, "band_gap_with_spin_orbit_eV": 5.63, "gap_type": "indirect", "valence_top_at": "near k = (0.09, 0, 0.31)", "conduction_bottom_at": "Γ", "least_direct_gap_eV": 5.75, "bowing_at_this_x_eV": 0.88, "end_members_gaps_in_this_structure_eV": {"SrSiO3": 6.42, "SrGeO3": 5.29}, "mixing_energy_meV_per_atom": 2.9, "interaction_parameter_eV_per_shared_site": 0.059, "formation_energy_eV_per_atom": -2.891, "density_g_per_cm3": 4.0, "volume_Å3_per_atom": 15.44, "volume_above_vegards_law_percent": 0.0, "mean_nearest_neighbour_distances_Å": {"Si–O": 1.63, "Ge–O": 1.75}}, "ground_state": {"method": "r²SCAN", "program": "dft", "energy_above_hull_meV_per_atom": 5}, "notes_on_the_results": {"notes": ["The structure is the supercell's average, in SrSiO3's symmetry, and the atoms lie up to 0.16 Å from its sites. A learned potential took the relaxation's first steps, and DFT finished it.", "The formation energy is relative to fcc Sr (ferromagnetic in r²SCAN, unlike the real metal; the moments lower that metal by about 8 meV per Sr atom), diamond Si, diamond Ge and O₂ molecules."]}, "run_times": {"this_property": ["r²SCAN single point, 2 runs (30 atoms): 17 s (24 k-points, spin-polarised) and 32 s (96 k-points) on 4 vCPUs (Intel Xeon).", "r²SCAN relaxation (30 atoms, 24 k-points, 5 steps): 20 s on 4 vCPUs (Intel Xeon 6975P-C).", "r²SCAN single point with band energies, 3 runs (30 atoms, 24 k-points): from 9 s (bands at 11 k-points) to 36 s (bands at 52 k-points) on 4 vCPUs, summing to 58 s.", "The learned potential PET-MAD, first guess at the structure, which DFT may not use (30 atoms): 10 s on 4 vCPUs (Intel Xeon).", "r²SCAN single point, 2 runs (30 atoms): 6 s (24 k-points, spin-polarised) and 13 s (75 k-points) on 16 vCPUs.", "r²SCAN single point, 2 runs (30 atoms, 32 k-points): 23 to 29 s each on 4 vCPUs (Intel Xeon).", "r²SCAN relaxation, 2 runs (4 steps): 12 s (30 atoms, 24 k-points) and 46 s (120 atoms, 2×2×2 k-mesh) on 16 vCPUs.", "r²SCAN single point with band energies, 4 runs: from 5 s (30 atoms, 24 k-points, bands at 11 k-points) to 40 s (120 atoms, 1 k-point, bands at 2 k-points) on 16 vCPUs, summing to 1.7 min.", "r²SCAN single point with band energies, 2 runs (30 atoms, 4 k-points, bands at 2 k-points): 10 to 13 s each on 4 vCPUs (Intel Xeon).", "The learned potential PET-MAD, relaxations of the shaken end members, with the choice of their supercell (120 atoms): 78 s on 4 vCPUs (Intel Xeon).", "HSE06 single point with band energies, 4 runs (30 atoms, bands at 2 k-points): from 22 s to 48 s (both of those: 4 k-points) on 16 vCPUs, summing to 2.1 min.", "icet and the learned potential PET-MAD, search for a special quasirandom structure, and its relaxation to start DFT from (120 atoms): 53 s on 4 vCPUs (Intel Xeon).", "r²SCAN+SOC single point with band energies, 2 runs (30 atoms, 4 k-points, bands at 2 k-points): 7 to 12 s each on 16 vCPUs.", "HSE06 single point with unfolded bands (120 atoms, 1 k-point, bands at 2 k-points): 31 min on 16 vCPUs (Intel Xeon).", "Together these used 10 vCPU-hours.", "Its runs, timed or not, include those on its pure end members."]}}